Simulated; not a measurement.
{"reaction": "Zr(MeCp)(OiPr)3 → Zr(MeCp)H(OiPr)2 + Me2CO", "what": "β-Hydride elimination from OiPr in triisopropoxo(methylcyclopentadienyl)zirconium, in the gas", "ligands": {"MeCp": "methylcyclopentadienyl", "OiPr": "isopropoxo"}, "about": "Each species is calculated as one uncharged molecule in vacuum, in its lowest form found, whatever its form in a real solid, liquid or vapour. Molecules are chosen to fill series, and some have never been made.", "series": ["β-Hydride elimination from OiPr in M(MeCp)(OiPr)3, in the gas", "β-Hydride elimination from X in Zr(MeCp)X3, in the gas", "β-Hydride elimination from OiPr in Zr(OiPr)3Z, in the gas"], "method": {"program": "The DFT code, in Gaussian basis sets, with all electrons and scalar relativity (X2C).", "structures": "Shapes, conformers and spins were searched with the learned potential OrbMol-v2. The lowest few of each spin were then relaxed in PBE0-D3(BJ), which also gave the harmonic vibrations. That used x2c-TZVPPall on C and H, and the energies' basis on other atoms.", "energies": "Single points on those structures, each with a search for lower electronic states, in x2c-TZVPPall (quadruple zeta from K on) with added diffuse functions, and with no counterpoise correction. Open shells are unrestricted, and so is a singlet where that lowers it. Each species has the spin that is lowest in ωB97M-V, which is the main method. ωB97M(2) is a double hybrid.", "thermal_terms": "An ideal gas at 1 bar, of rigid rotors with PBE0-D3(BJ)'s unscaled harmonic vibrations. The entropy of modes under about 100 cm⁻¹ is damped by Grimme's formula. Only one conformer counts, so entropies and free energies of floppy molecules are rough. All the methods share these terms, and the spin–orbit shift.", "charges_and_bond_orders": "Intrinsic charges and spin populations come from the DFT code's own form of intrinsic atomic orbitals, and bond orders are Wiberg–Mayer indices in similar orbitals.", "spin_orbit_coupling": "Its shift is that of self-consistent two-component PBE0, in a triple-zeta basis with spin–orbit core potentials on heavy atoms. A light degenerate radical has its first-order lowering instead, and a free F, Cl or Br atom has its hydride's shift plus that lowering (an atom's from the DFT code's built-in PBE atom)."}, "check_against_measurements": "This kind of step is unchecked, as the check had no such case. On 16 measured enthalpies of reductive elimination (of H2, CH4, SiH4 or a halogen, mostly from groups 13 and 14), ωB97M-V is off by a mean of 11 kJ/mol (3.7%), and passes the marks that were set beforehand.", "check_of_the_search": "Of 139 random reactions that were searched again, with 2.5 times the effort and other random starts, 0 of 263 species and 2 of 32 saddles came out over 4 kJ/mol lower. The largest fall in a barrier was 41 kJ/mol (13%). The reaction enthalpies moved by a mean of 0.1 kJ/mol (0.04%). That leaves out 1 whose repeat hadn't ended.", "products_less_reactants": {"enthalpy_at_298_K_kJ_per_mol": {"ωB97M-V": 203.4, "PBE0-D3(BJ)": 206.5, "r²SCAN-D4": 206.1, "ωB97M(2)": 207.0}, "agreement": "The 4 values agree on its sign. They span 4 kJ/mol, or 2% of ωB97M-V's.", "its_parts_kJ_per_mol": {"ωB97M-V electronic energy": 222.3, "spin–orbit shift": 0.0, "PBE0-D3(BJ) zero-point energy": -19.6, "heating to 298 K": 0.7}, "PBE0-D3(BJ)_entropy_at_298_K_J_per_mol_K": 179, "ωB97M-V_Gibbs_energy_at_1_bar_kJ_per_mol": {"298 K": 150, "500 K": 112, "700 K": 74}, "D3(BJ)_dispersion's_part_of_PBE0's_value_kJ_per_mol": 17.0}, "barrier": {"path": "One step, in the reactant's spin, in which a hydrogen moves from the ligand's β carbon to the centre, through a four-membered ring. No other mechanism was searched, and one may be faster.", "search": "It's the lowest found in 48 tries with the learned potential OrbMol-v2, refined in ωB97M-V. Only the potential's own saddle, which lies close by, was followed downhill to both sides.", "check_against_measurements": "This reaction counts as unchecked, as the check had too few cases like it. A check on 9 measured activation energies (of β-hydride elimination from alkyls of B, Al and Ga, and of the decay of SiH4, Si2H6 and GeH4) missed its marks, as only 5 gave a saddle in PBE0. With ωB97M-V added for such saddles, 9 of the same cases give one, and ωB97M-V is off by a mean of 10 kJ/mol (6.3%), and most on Si2H6, whose saddle lies under its products. Its changes between like molecules are 83% off, and too few are clear for a verdict.", "notes": ["PBE0-D3(BJ) gave no saddle here that could be followed down to both sides, so for this barrier the structures and vibrations of the saddle and the reactants are ωB97M-V's.", "In enthalpy the saddle lies below the separate products, so parting those takes more than this barrier."], "from_the_separate_reactants_to_the_saddle_without_tunnelling": {"enthalpy_at_298_K_kJ_per_mol": {"ωB97M-V": 183.1, "PBE0-D3(BJ)": 189.9, "r²SCAN-D4": 181.2, "ωB97M(2)": 189.5}, "agreement": "The 4 values agree on its sign. They span 9 kJ/mol, or 5% of ωB97M-V's.", "its_parts_kJ_per_mol": {"ωB97M-V electronic energy": 198.9, "spin–orbit shift": 0.0, "ωB97M-V zero-point energy": -13.7, "heating to 298 K": -2.1}, "ωB97M-V_entropy_at_298_K_J_per_mol_K": -30, "ωB97M-V_Gibbs_energy_at_1_bar_kJ_per_mol": {"298 K": 192, "500 K": 196, "700 K": 200}, "D3(BJ)_dispersion's_part_of_PBE0's_value_kJ_per_mol": -8.4}, "saddle_in_ωB97M-V_with_PBE0's_charges_and_orders": {"imaginary_wavenumber_cm⁻¹": 123, "breaking": [{"bond": "C–H", "length_Å": 2.079, "order": 0.13}, {"bond": "Zr–O", "length_Å": 2.362, "order": 0.3}], "forming": [{"bond": "Zr–H", "length_Å": 1.912, "order": 0.64}], "moving_hydrogen's_intrinsic_charge_e": -0.31, "centre's_intrinsic_charge_e": 1.38, "atoms_Å": "Zr 0.000 0.000 0.000; C 1.041 -1.970 -1.197; C 0.876 -2.412 0.132; C -0.024 -3.512 0.599; C 1.710 -1.617 0.943; C 2.431 -0.722 0.110; C 2.019 -0.942 -1.213; H 0.524 -2.367 -2.058; H -0.451 -3.272 1.571; H 0.529 -4.448 0.685; H -0.846 -3.669 -0.099; H 1.786 -1.685 2.018; H 3.157 0.002 0.439; H 2.355 -0.399 -2.082; C -1.764 -0.378 -3.598; C -0.488 0.338 -3.185; C -0.325 1.668 -3.903; O -0.504 0.560 -1.801; H -1.853 -1.329 -3.072; H -2.630 0.235 -3.343; H -1.775 -0.573 -4.672; H 0.370 -0.302 -3.438; H 0.597 2.159 -3.587; H -1.165 2.322 -3.663; H -0.289 1.529 -4.984; C 0.052 3.659 -0.096; C -0.550 2.700 0.892; C -0.380 3.007 2.353; O -1.371 1.851 0.522; H -0.545 4.575 -0.065; H 1.075 3.911 0.171; H 0.005 3.239 -1.097; H 1.041 1.363 0.847; H -0.672 2.149 2.952; H -1.042 3.845 2.588; H 0.640 3.304 2.580; C -3.577 -0.757 0.212; C -2.712 -1.070 1.425; C -3.102 -0.227 2.629; O -1.355 -0.868 1.123; H -3.457 0.291 -0.069; H -3.281 -1.377 -0.635; H -4.631 -0.945 0.424; H -2.845 -2.129 1.684; H -2.447 -0.450 3.472; H -4.132 -0.429 2.928; H -3.008 0.831 2.383"}}, "rates": {"method": "Transition-state theory for this one path, with no tunnelling or recrossing. It's capped where the step or its reverse would outrun the collisions of hard spheres 5 Å across. It's the forward rate alone, in the high-pressure limit, so a small molecule at a reactor's pressure can be far slower, and a surface far faster. The rates aren't checked against measurements, and an error of 10 kJ/mol changes one 8-fold at 300 °C. The methods share their entropies, whose error can be tenfold too, and isn't in the spread.", "200 °C": {"log10_of_the_rate_per_s": {"ωB97M-V": -8.6, "PBE0-D3(BJ)": -9.4, "r²SCAN-D4": -8.4, "ωB97M(2)": -9.3}, "spread_across_methods_in_powers_of_ten": 1.0, "in_ωB97M-V": {"set_by": "the saddle", "ΔH_kJ_per_mol": 183, "log10_of_the_prefactor_of_exp(−ΔH/RT)_per_s": 11.6}}, "300 °C": {"log10_of_the_rate_per_s": {"ωB97M-V": -4.9, "PBE0-D3(BJ)": -5.6, "r²SCAN-D4": -4.8, "ωB97M(2)": -5.5}, "spread_across_methods_in_powers_of_ten": 0.8, "in_ωB97M-V": {"set_by": "the saddle", "ΔH_kJ_per_mol": 183, "log10_of_the_prefactor_of_exp(−ΔH/RT)_per_s": 11.7}}, "400 °C": {"log10_of_the_rate_per_s": {"ωB97M-V": -2.4, "PBE0-D3(BJ)": -2.9, "r²SCAN-D4": -2.2, "ωB97M(2)": -2.8}, "spread_across_methods_in_powers_of_ten": 0.7, "in_ωB97M-V": {"set_by": "the saddle", "ΔH_kJ_per_mol": 183, "log10_of_the_prefactor_of_exp(−ΔH/RT)_per_s": 11.8}}}, "species": [{"species": "Zr(MeCp)(OiPr)3", "name": "triisopropoxo(methylcyclopentadienyl)zirconium", "formula": "C15H28O3Zr", "spin": "singlet", "starts_relaxed": {"by the learned potential": 48, "by DFT, until clearly higher": 2}, "in_PBE0-D3(BJ)": {"bonds_to_the_centre": [{"ligand": "MeCp", "count": 1, "binds": "by 5 of its 5 possible donor atoms", "distances_Å": {"Zr–C": [2.53, 2.538, 2.542, 2.544, 2.558]}, "sum_of_those_bonds'_orders": 1.02, "ligand's_intrinsic_charge_e": -0.38}, {"ligand": "OiPr", "count": 3, "distances_Å": {"Zr–O": 1.933}, "bond_order": 0.97, "relaxed_force_constant_N_per_m": 328, "ligand's_intrinsic_charge_e": -0.38}], "angles_degrees": {"MeCp–Zr–O": [111, 113, 115], "O–Zr–O": [106]}, "centre's_charge_e": {"intrinsic": 1.51, "Bader": 2.5}, "dipole_moment_D": 0.95, "highest_filled_level_eV": -6.59, "orbital_gap_eV": 6.34, "zero_point_energy_kJ_per_mol": 1063.8, "entropy_at_298_K_J_per_mol_K": 714, "strongest_harmonic_infrared_bands_[cm⁻¹,km/mol]": [[1045, 386], [1180, 217], [1199, 894], [1235, 153], [3127, 243]], "atoms_Å": "Zr 0.000 0.000 0.000; C 1.212 -2.012 -0.961; C 1.143 -2.247 0.429; C 0.413 -3.356 1.108; C 1.927 -1.253 1.057; C 2.504 -0.435 0.057; C 2.060 -0.902 -1.190; H 0.702 -2.587 -1.721; H 0.050 -3.049 2.089; H 1.071 -4.218 1.250; H -0.444 -3.687 0.520; H 2.066 -1.144 2.123; H 3.144 0.418 0.228; H 2.295 -0.473 -2.153; C -2.078 0.192 -3.636; C -0.683 0.542 -3.151; C -0.247 1.921 -3.610; O -0.641 0.474 -1.760; H -2.366 -0.799 -3.283; H -2.799 0.916 -3.248; H -2.128 0.202 -4.726; H 0.022 -0.200 -3.559; H 0.756 2.146 -3.245; H -0.930 2.677 -3.217; H -0.243 1.989 -4.700; C 1.586 3.597 0.100; C 1.177 2.758 1.298; C 0.403 3.568 2.321; O 0.405 1.676 0.879; H 0.697 3.981 -0.406; H 2.207 4.442 0.404; H 2.149 2.994 -0.615; H 2.089 2.371 1.780; H 0.110 2.938 3.161; H -0.504 3.974 1.866; H 1.004 4.398 2.699; C -3.364 -1.963 0.020; C -2.690 -1.427 1.270; C -3.607 -0.510 2.059; O -1.526 -0.741 0.929; H -3.637 -1.135 -0.639; H -2.688 -2.623 -0.527; H -4.267 -2.524 0.268; H -2.416 -2.278 1.911; H -3.092 -0.126 2.940; H -4.505 -1.040 2.384; H -3.907 0.339 1.441"}}, {"species": "Zr(MeCp)H(OiPr)2", "name": "hydridodiisopropoxo(methylcyclopentadienyl)zirconium", "formula": "C12H22O2Zr", "spin": "singlet", "starts_relaxed": {"by the learned potential": 40, "by DFT, until clearly higher": 3}, "in_PBE0-D3(BJ)": {"bonds_to_the_centre": [{"ligand": "MeCp", "count": 1, "binds": "by 5 of its 5 possible donor atoms", "distances_Å": {"Zr–C": [2.493, 2.507, 2.519, 2.534, 2.546]}, "sum_of_those_bonds'_orders": 1.1, "ligand's_intrinsic_charge_e": -0.33}, {"ligand": "H", "count": 1, "distances_Å": {"Zr–H": 1.865}, "bond_order": 0.82, "relaxed_force_constant_N_per_m": 150, "ligand's_intrinsic_charge_e": -0.32}, {"ligand": "OiPr", "count": 2, "distances_Å": {"Zr–O": 1.921}, "bond_order": 1.03, "relaxed_force_constant_N_per_m": 355, "ligand's_intrinsic_charge_e": -0.34}], "angles_degrees": {"H–Zr–MeCp": [102], "H–Zr–O": [103, 104], "MeCp–Zr–O": [115, 120], "O–Zr–O": [110]}, "centre's_charge_e": {"intrinsic": 1.32, "Bader": 2.34}, "dipole_moment_D": 2.23, "highest_filled_level_eV": -6.81, "orbital_gap_eV": 6.35, "zero_point_energy_kJ_per_mol": 824.7, "entropy_at_298_K_J_per_mol_K": 598, "strongest_harmonic_infrared_bands_[cm⁻¹,km/mol]": [[1046, 216], [1180, 168], [1198, 444], [1220, 245], [1623, 284]], "atoms_Å": "Zr 0.000 0.000 0.000; C 1.287 -0.283 -2.132; C 0.200 -1.172 -2.252; C -0.921 -1.077 -3.233; C 0.362 -2.168 -1.260; C 1.554 -1.904 -0.551; C 2.124 -0.731 -1.081; H 1.445 0.599 -2.736; H -1.867 -1.386 -2.785; H -0.737 -1.724 -4.095; H -1.038 -0.058 -3.603; H -0.311 -2.992 -1.085; H 1.939 -2.476 0.280; H 3.035 -0.257 -0.749; H -1.436 -1.105 0.440; C -2.776 2.400 -1.861; C -1.283 2.539 -1.632; C -0.910 3.911 -1.103; O -0.854 1.553 -0.740; H -3.312 2.548 -0.921; H -3.129 3.137 -2.585; H -3.013 1.403 -2.234; H -0.766 2.383 -2.592; H 0.167 3.979 -0.941; H -1.412 4.092 -0.150; H -1.205 4.693 -1.805; C 2.440 1.952 2.514; C 1.673 0.665 2.755; C 2.597 -0.523 2.944; O 0.795 0.431 1.694; H 3.062 1.856 1.620; H 1.750 2.784 2.366; H 3.089 2.185 3.361; H 1.066 0.784 3.662; H 2.018 -1.435 3.097; H 3.248 -0.378 3.809; H 3.227 -0.656 2.061"}}, {"species": "Me2CO", "name": "acetone", "formula": "C3H6O", "smiles": "CC(C)=O", "spin": "singlet"}], "run_times": ["search over shapes, conformers and spins, with the learned potential OrbMol-v2, 3 runs (10 to 47 atoms): 17 to 908 s each on 4 vCPUs (AMD EPYC, Intel Xeon).", "PBE0-D3(BJ) relaxations and vibrations, in the DFT code (47 atoms): 884 s on 32 vCPUs (AMD EPYC).", "single points in four functionals, with PBE0's charges and bond orders, in the DFT code, 3 runs (47 atoms): 213 to 437 s each on 32 vCPUs (AMD EPYC).", "PBE0-D3(BJ) relaxations and vibrations, in the DFT code (37 atoms): 753 s on 16 vCPUs (AMD EPYC).", "single points in four functionals, with PBE0's charges and bond orders, in the DFT code (37 atoms): 422 s on 16 vCPUs (AMD EPYC).", "PBE0-D3(BJ) relaxations and vibrations, in the DFT code (10 atoms): 15 s on 4 vCPUs (AMD EPYC).", "single points in four functionals, with PBE0's charges and bond orders, in the DFT code (10 atoms): 29 s on 4 vCPUs (AMD EPYC).", "PBE0 single points without and with spin–orbit coupling, in the DFT code, 4 runs (37 to 47 atoms): 45 to 81 s each on 16 vCPUs (AMD EPYC).", "PBE0 single points without and with spin–orbit coupling, in the DFT code (10 atoms): 5 s on 4 vCPUs (AMD EPYC).", "search for the saddle point, with the learned potential OrbMol-v2 (47 atoms): 4,834 s on 4 vCPUs (AMD EPYC).", "PBE0-D3(BJ) saddle search and vibrations, in the DFT code (47 atoms): 1,336 s on 32 vCPUs (Intel Xeon).", "ωB97M-V saddle search, relaxations and vibrations, in the DFT code (47 atoms): 98 s on one H200."]}